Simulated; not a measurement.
{"material": "amorphous Si₈₉Y₁₁ oxide", "family": "silicate, aluminate and oxynitride glasses", "design": {"Al": 0, "Mg": 0, "Sr": 0, "La": 0, "Y": 11, "Sc": 0, "Ta": 0, "Ti": 0, "nitrogen": 0}, "nominal_atomic_percent": {"Si": 30.22, "Y": 3.73, "O": 66.04}, "method": "A learned potential (a NEP fitted to r²SCAN) cooled 16 melts of about 399 atoms from 4112 K at 7 K/ps in LAMMPS. Anions were kept from pairing in the melts, and any percentage of N in the name is of the anions. The densities and neighbours are the potential's, at 300 K, over the 16 that stayed amorphous. The mean coordination counts the anions around a cation, which lie within 2.1 Å of Si and 3 Å of Y. The neighbours are counted in the same way. The rest are means over small cells, which the potential quenched faster. r²SCAN in the DFT code relaxed the atoms without spin, in a cell whose volume the potential had set, and HSE06 was run on the result. A gap lies between a cell's highest filled and lowest empty levels at Γ, so tail and defect states count. The formation energy is from the elements' crystals and O₂ and N₂ molecules, with no correction. The quench is many orders of magnitude faster than any real melt's, and the glass has no hydrogen or pores, so a deposited film may be denser or lighter. This composition may crystallise or unmix when it is really melted.", "check_against_measurements": {"summary": "This method's density was compared with 56 measurements on bulk silicate, aluminate and oxynitride glasses, of which 23 were new after the potential's last refit. It was 4% low on average and 11% low at worst, in the only glass with Ta, and a change between two glasses was off by 3.7% (root mean square). Only one glass had Ti, and every one with nitrogen also had Mg, Sr, Sc, Y or La. The number density is the same quantity over the known mean mass, so it has the same errors. No deposited film was compared, and nor was any gap, formation energy or coordination number.", "properties": {"density": {"bar": "met", "least_change_taken_as_resolved": "8%"}, "number density": {"bar": "met", "least_change_taken_as_resolved": "8%"}}}, "density_g_per_cm3": {"mean": 2.467, "standard_error": 0.016}, "atoms_per_nm3": {"mean": 66.407, "standard_error": 0.417}, "mean_coordination": {"mean": 4.209, "standard_error": 0.008}, "formation_energy_ev_per_atom": {"mean": -2.995, "standard_error": 0.012}, "r2scan_gap_ev": {"mean": 4.97, "standard_error": 0.202}, "hse06_gap_ev": {"mean": 6.073, "standard_error": 0.196}, "each_glass_density_g_per_cm3": [2.52, 2.456, 2.444, 2.372, 2.506, 2.473, 2.451, 2.426, 2.376, 2.492, 2.622, 2.489, 2.501, 2.398, 2.519, 2.422], "neighbours": {"Si": {"O": {"number": 4.002, "distance_angstrom": 1.626}}, "Y": {"O": {"number": 5.891, "distance_angstrom": 2.348}}}, "small_cells": {"asked": 6, "relaxed": 6, "with_hse06": 6, "whose_relaxation_ended_early": 0, "with_crystalline_order": 0}, "run_times": ["a learned potential's quench at 7 K/ps in LAMMPS, 4 melts to a run, 4 runs (398 to 400 atoms): 2,809 to 2,851 s each on 4 vCPUs (AMD EPYC).", "a learned potential's quench of 6 small cells in LAMMPS (80 atoms): 193 s on 4 vCPUs (AMD EPYC).", "r²SCAN relaxation, 6 runs (80 to 82 atoms): 25 to 94 s each on 16 vCPUs (AMD EPYC, Intel Xeon).", "r²SCAN single point, 6 runs (80 to 82 atoms): 5 to 9 s each on 16 vCPUs (AMD EPYC).", "HSE06 single point, 6 runs (80 to 82 atoms): 9 to 33 s each on 16 vCPUs (AMD EPYC, Intel Xeon)."]}